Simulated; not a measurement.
{"formula": "V4Mn3Co", "space_group": "Pmmm", "property": "magnetic ground state among collinear orders", "method": {"name": "r²SCAN", "program": "dft", "known_error": "On metals of V to Ni other than oxides and halides in our tests, it told rightly whether a magnet has a net moment or is an antiferromagnet in 82 of 96, made strong magnets' net moments 14% too large on average, and gave moments to 13 of 22 that have no magnetic order. Its competing phases and elements may have used any of our builds. Put on one zero, their energies agreed within 0.13 meV per atom in nine of ten, but about one magnetic run in fifty ended in another state."}, "notes": ["The moments are spins alone, and a site's is that within a sphere whose radius is about 0.4 of its atom's shortest bond.", "A label such as V1 counts that element's sites, in the structure's order.", "The polarisation is averaged over about 0.1 eV.", "Moments that are too large can reverse the polarisation's sign, as they do in iron.", "r²SCAN puts the magnetic metals Cr, Fe and Co too low in energy beside many of their compounds, so one that has been made can seem unstable, most of all where that element is among its competing phases.", "In our tests r²SCAN made most magnetic metals' net moments too large, a few by over half. A weak moment can be several times too large, and even a large one may not be real.", "r²SCAN's large moments on V made several metals' volumes over 5% too large in our tests."], "caution": "Some of these results are doubtful; see the notes after them.", "structure": {"cell": {"a": 2.97, "b": 4.129, "c": 8.254}, "sites": [["V", "1a", 0, 0, 0], ["V", "1c", 0, 0, 0.5], ["V", "2r", 0, 0.5, 0.2546], ["Mn", "1f", 0.5, 0.5, 0], ["Mn", "2s", 0.5, 0, 0.2528], ["Co", "1h", 0.5, 0.5, 0.5]], "relaxed_in": "r²SCAN", "starting_structure": "a calculated one from the Alexandria database"}, "values": {"magnetic_order": "ferrimagnetic", "kind_of_order_is_decided_in_this_method": true, "net_moment_μB_per_formula_unit": 1.57, "magnetisation_T": 0.18, "site_moments_μB": {"V1": 1.79, "V2": 1.4, "V3": 1.57, "Mn1": -2.43, "Mn2": -2.35, "Co": 1.12}, "spin_polarisation_at_fermi_level_percent": 22, "list_of_orders": [{"order": "the ground state's order (spins opposed in none of the Co–V3 pairs at 2.51 Å, all of the Mn2–V2 pairs at 2.52 Å, all of the Mn1–V3 pairs at 2.57 Å and none of the Co–Co pairs at 2.97 Å)", "energy_meV_per_magnetic_atom": 0}, {"order": "Mn and Co opposed to V (spins opposed in all of the Co–V3 pairs at 2.51 Å, all of the Mn2–V2 pairs at 2.52 Å, all of the Mn1–V3 pairs at 2.57 Å and none of the Co–Co pairs at 2.97 Å) (1.8 μB on Co)", "energy_meV_per_magnetic_atom": 25}, {"order": "spins opposed in none of the Co–V3 pairs at 2.51 Å, all of the Mn1–V3 pairs at 2.57 Å and none of the Co–Co pairs at 2.97 Å (0.3 μB on only half of the V, 0.4 μB on only 1/3 of the Mn and 1.6 μB on Co)", "energy_meV_per_magnetic_atom": 94}]}, "ground_state": {"method": "r²SCAN", "program": "dft", "energy_above_hull_meV_per_atom": 45}, "notes_on_the_results": {"notes": ["By their coarse meshes of k-points, the list's energies can be several meV off.", "Spins are opposed in all of the Mn2–V2 pairs at 2.52 Å and in none of the Co–V2 pairs at 2.54 Å.", "This is the lowest state found from 67 collinear starts. The list's distances and energies, per V or Mn or Co atom, are from rougher runs with fewer k-points, on the structure relaxed from parallel spins. Some spins of a parallel start turned over by themselves, so there is no relaxed parallel state to compare with. The list leaves out further states, from +96 up."]}}